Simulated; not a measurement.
{"formula": "ZnWF6", "space_group": "R-3", "property": "band gap and magnetic moments under pressure", "method": {"name": "r²SCAN+U (U = 3 eV on W), from cells of slightly less and more volume with the shape and atoms relaxed, at 0 K", "program": "dft", "known_error": "In our tests of r²SCAN on nine mostly stiff crystals without moments, the gap's dE/d ln V was on average 1.0 eV from the measured one and its dE/dP 7 meV per GPa, though a soft crystal's error per GPa can be many times that, and those tests say nothing of a magnet's slopes."}, "notes": ["The slopes leave out spin–orbit coupling, which can change them.", "The remaining notes are on the crystal's structure and ground state.", "The gap in r²SCAN+U may be too narrow, but a U on Mo or W can also open a gap in a crystal that is really a metal.", "The magnetic orders were compared without spin–orbit coupling, which is strong on W, and can change which is lowest.", "r²SCAN+U can choose the wrong magnetic order, or give one to a crystal that really has none."], "caution": "Some of these results are doubtful; see the notes after them.", "structure": {"cell": {"a": 5.075, "c": 14.202}, "sites": [["Zn", "3a", 0, 0, 0], ["W", "3b", 0, 0, 0.5], ["F", "18f", 0.0069, 0.3712, 0.2503]], "relaxed_in": "r²SCAN+U (U = 3 eV on W)", "starting_structure": "a calculated one from the Materials Project"}, "values": {"gap_slope_with_pressure_meV_per_GPa": -34.6, "gap_slope_with_log_volume_eV": 0.83, "least_direct_gap_slope_with_log_volume_eV": 0.49, "log_moment_slope_with_log_volume": 0.0, "hydrostatic_bulk_modulus_GPa": 23.9}, "ground_state": {"method": "r²SCAN+U", "program": "dft", "energy_above_hull_meV_per_atom": 0, "band_gap_eV": 2.27, "band_gap_with_spin_orbit_eV": 2.16, "magnetic_order": "ferromagnetic", "kind_of_order_is_decided_in_this_method": false}, "notes_on_the_results": {"notes": ["With 2% less and more volume (steps of 0.02 in ln V), and the shape and atoms relaxed, in the same magnetic order, the pressure changes by +0.54 and −0.42 GPa, which is a bulk modulus of 23.9 GPa. Each 1% of volume changes a by 0.53% and c by −0.06%.", "The r²SCAN+U gap changes by −19 meV when squeezed and by +14 meV when stretched, so dE/d ln V is 0.83 eV and dE/dP is −34.6 meV per GPa.", "The least direct gap changes by −10 meV when squeezed and by +10 meV when stretched, so its dE/d ln V is 0.49 eV and its dE/dP is −20.4 meV per GPa.", "The integral of the spin density's size, which is 0.26 μB per atom, changes by 0.00% when squeezed and by 0.00% when stretched, so d ln m/d ln V is 0.00. The net moment doesn't change.", "In this method a strain lowers the structure's energy, so it is mechanically unstable, and these results are for it with its symmetry kept.", "A slope of under 1 eV in the volume is within the method's error, so even its sign is unsure.", "The remaining notes are on the crystal's structure and ground state.", "The magnetic order is undecided, since the lowest states are too close to rank with confidence.", "The gap depends on the order: in r²SCAN+U and on the same k-points, another state, with opposed spins and no net moment, has a gap that is 0.05 eV wider."]}, "run_times": {"this_property": ["r²SCAN+U relaxation in a fixed cell, 5 runs (8 atoms, 432 k-points, spin-polarised): from 8 s (1 step) to 17 s (4 steps) on 16 vCPUs (AMD EPYC), summing to 60 s.", "r²SCAN+U single point with band energies, 3 runs (8 atoms, 432 k-points, spin-polarised): from 6 s to 9 s (both of those: bands at 38 k-points) on 16 vCPUs, summing to 23 s.", "Together these used 22 vCPU-minutes."]}}